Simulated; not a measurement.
{"formula": "NbFe4Al3", "space_group": "P4/mmm", "property": "altermagnetism and spin splitting", "method": {"name": "r²SCAN", "program": "dft", "known_error": "Its classing of a given order agreed with a second analysis for all 137 antiferromagnets in our tests, so it is as sure as the calculated order and structure."}, "notes": ["In the calculated order, spins are opposed in all of the Fe–Fe pairs at 2.84 Å and in none at 2.98 Å. The real crystal's pattern can be another.", "The remaining notes are on the crystal's structure and ground state.", "r²SCAN puts the magnetic metals Cr, Fe and Co too low in energy beside many of their compounds, so one that has been made can seem unstable, most of all where that element is among its competing phases.", "r²SCAN can give a metal moments that are too large, or that the real one lacks, and can choose the wrong order."], "values": {"is_altermagnet": false, "largest_spin_moment_within_a_sphere_μB": 2.0, "best_other_order_less_best_altermagnet_meV_per_magnetic_atom": -34}, "structure": {"cell": {"a": 4.208, "c": 5.854}, "sites": [["Nb", "1a", 0, 0, 0], ["Fe", "4i", 0, 0.5, 0.2571], ["Al", "1b", 0, 0, 0.5], ["Al", "1c", 0.5, 0.5, 0], ["Al", "1d", 0.5, 0.5, 0.5]], "relaxed_in": "r²SCAN", "starting_structure": "a calculated one from the Alexandria database"}, "ground_state": {"method": "r²SCAN", "program": "dft", "energy_above_hull_meV_per_atom": 97, "magnetic_order": "antiferromagnetic"}, "notes_on_the_results": {"notes": ["It isn't an altermagnet, since an inversion takes one spin's atoms to the other's, which makes the two spins' bands the same at every k-point. Of the orders that were searched, the best altermagnet lies 34 meV per Fe higher. That compares the best order of each sort on the structure and k-points of the search's rougher runs, and so leaves out what each gains by relaxing."]}}